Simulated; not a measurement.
{"formula": "Hf3Ni12Sn", "space_group": "P4/mmm", "property": "orbital make-up of the electronic states", "method": {"name": "r²SCAN, with Löwdin's projections of the states", "program": "our DFT code", "known_error": "In our tests on 61 crystals, our DFT code and VASP agreed within 0.05 eV on a centre and 1 point on a share nine times in ten, but another choice of orbitals often changes a share by 10 to 60% of itself, and typically moves a centre by 0.1 eV, or by 0.3 for an early metal's d and 0.7 for a metal's p."}, "notes": ["Our DFT code projects the states on free atoms' orbitals, made orthogonal by Löwdin's method, and our own script averages over energy, so counts and shares are approximate.", "A shell's centre is the mean energy of the middle 80% of its filled states, over all its element's atoms, and its marks are the means around their 10% and 90% points. Its count includes its share of the bonds, so a formally empty shell has one too.", "Energies are from the Fermi level, and states are counted down to −12 eV, or −17 for Hf 5d, Sn 5s and Sn 5p. A shell may have gaps between its marks, so its centre is a mean and needn't be a level. Weight in a distant band can pull a mark far out, and the centre too.", "Densities of states are of both spins, and are converged to about 5%, except beside narrow peaks and in dips. Those at the Fermi level are averaged over about 0.1 eV, so beside a steep edge they take in its tail.", "The rest of the states lies in shells that aren't named, such as most elements' outer s, or in no orbital, as between the atoms. Most metals' empty p shells aren't projected on, so their neighbours' counts and shares take in part of that weight.", "These states are calculated without spin–orbit coupling, which would split Hf 5d and Sn 5p."], "structure": {"cell": {"a": 3.693, "c": 14.744}, "sites": [["Hf", "1a", 0, 0, 0], ["Hf", "2g", 0, 0, 0.2508], ["Ni", "1c", 0.5, 0.5, 0], ["Ni", "1d", 0.5, 0.5, 0.5], ["Ni", "2h", 0.5, 0.5, 0.2507], ["Ni", "4i", 0, 0.5, 0.1249], ["Ni", "4i", 0, 0.5, 0.3746], ["Sn", "1b", 0, 0, 0.5]], "relaxed_in": "r²SCAN", "starting_structure": "a calculated one from the Alexandria database"}, "values": {"filled_shells": {"Hf 5d": {"electrons_per_atom": 3.3, "centre_eV": -3.45, "lower_mark_eV": -5.2, "upper_mark_eV": -1.5}, "Ni 3d": {"electrons_per_atom": 8.9, "centre_eV": -2.19, "lower_mark_eV": -3.8, "upper_mark_eV": -0.9}, "Sn 5s": {"electrons_per_atom": 1.5, "centre_eV": -8.81, "lower_mark_eV": -10.9, "upper_mark_eV": -3.2}, "Sn 5p": {"electrons_per_atom": 3.0, "centre_eV": -4.76, "lower_mark_eV": -7.2, "upper_mark_eV": -1.9}}, "states_at_the_fermi_level_per_eV_per_atom": 0.1, "mean_states_per_eV_per_atom_in_ranges_from_the_fermi_level": {"−1.5 to 0 eV": 1.28, "−0.3 to 0 eV": 0.099, "0 to 0.3 eV": 0.17, "0 to 1.5 eV": 0.62}, "shares_at_the_fermi_level_percent": {"Ni 3d": 55, "Sn 5p": 14, "Hf 5d": 9, "Sn 5s": 1, "the rest": 21}, "states_at_the_fermi_level_per_eV_per_atom_of_its_element": {"Hf 5d": 0.049, "Ni 3d": 0.073, "Sn 5s": 0.015, "Sn 5p": 0.22}}, "ground_state": {"method": "r²SCAN", "program": "our DFT code", "energy_above_hull_meV_per_atom": 12, "magnetic_order": "none"}, "notes_on_the_results": {"notes": ["Within 1.5 eV of the Fermi level the density of states, per eV and atom and averaged over about 0.1 eV, is highest (3.03) at the lower end of that range. Within 1.5 eV of the Fermi level it is lowest (0.096) at −0.10 eV."]}, "run_times": {"this_property": ["Our DFT code, r²SCAN single point with density of states (16 atoms, 300 k-points, 1,620-point k-mesh for the density of states): 25 s on 16 vCPUs (AMD EPYC)."]}}